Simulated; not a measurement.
{"formula": "La4Au2N", "space_group": "I4/mmm", "property": "plasma frequency and Fermi velocity", "method": {"name": "r²SCAN", "program": "The DFT code and BoltzTraP2 26.3.1", "known_error": "In our tests on 28 metals, its plasma frequencies missed the measured ones by 13% in the median and were mostly too high, most of all in the magnets Fe and FeSn, at 1.7 and 2.6 times the measured."}, "notes": ["BoltzTraP2 interpolated the bands from 625 irreducible k-points. The sums over the Fermi surface are at 300 K, without spin–orbit coupling. The plasma frequency is Drude's, unscreened. All electrons are taken to have one mean free path λ, which isn't calculated. Correlations that make electrons heavier are left out."], "values": {"plasma_frequency_eV": 3.0, "rms_fermi_velocity_1e5_m_per_s": 3.56, "resistivity_times_mean_free_path_1e-16_ohm_m2": 21.7, "lowest_plasma_frequency_eV": 1.43, "highest_plasma_frequency_eV": 3.53, "resistivity_times_mean_free_path_along_best_axis_1e-16_ohm_m2": 16.0, "resistivity_times_mean_free_path_along_worst_axis_1e-16_ohm_m2": 77.9}, "structure": {"cell": {"a": 5.077, "c": 14.956}, "sites": [["La", "4c", 0, 0.5, 0], ["La", "4e", 0, 0, 0.1769], ["Au", "4e", 0, 0, 0.3721], ["N", "2a", 0, 0, 0]], "relaxed_in": "r²SCAN", "starting_structure": "a calculated one from the Alexandria database"}, "ground_state": {"method": "r²SCAN", "program": "dft", "energy_above_hull_meV_per_atom": 56, "magnetic_order": "none"}, "notes_on_the_results": {"notes": ["The plasma frequency is 3.53 eV in the ab plane and 1.43 along c, with a root mean square of 3.00. On their own k-mesh, these sums have 0.75 states per eV and atom at the Fermi level.", "The resistivity times λ is 16.0 × 10⁻¹⁶ Ω m² in the ab plane and 77.9 along c, with a harmonic mean of 21.7."]}, "run_times": {"this_property": ["r²SCAN single point with band energies, 2 runs (7 atoms, 243 k-points): 9 s (bands at 46 k-points) and 17 s (bands at 100 k-points) on 4 vCPUs (AMD EPYC).", "r²SCAN single point with band energies, 5 runs (7 atoms, 243 k-points): from 9 s (bands at 264 k-points) to 15 s (bands at 320 k-points) on 16 vCPUs (AMD EPYC), summing to 58 s.", "BoltzTraP2, band interpolation and Boltzmann transport, 4 runs (7 atoms, 5 bands): from 3 s (46 irreducible k-points) to 5 s (625 irreducible k-points) on 4 vCPUs (AMD EPYC), summing to 14 s.", "Together these used 18 vCPU-minutes."]}}